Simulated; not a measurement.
{"step": "Al(CH3)2BrCl* → Al(CH3)2Br* + Cl*", "face": "Al₃Ta(110)", "about": "Part of a network of reactions for the thermal atomic layer deposition of Al3Ta on itself. The slab was cut from the crystal at rev-vdW-DF2's lattice (a = 3.846, c = 8.550 Å), and is 8.1 Å thick, with its lowest 57% of atoms held and Al outermost. In rev-vdW-DF2 it had the lowest surface energy of 23 endings of 9 low-index faces that aren't polar, each in its smallest cell, at chemical potentials midway between those of the film's equilibria with its two neighbouring solids. In rev-vdW-DF2's tests of this slab with Cl, CO and an adatom, a finer k-mesh than the energies' moved an energy of adsorption by up to 0.01 eV (0.7%), a wider cell (where the site was the same) by 0.01 eV (0.6%), and more held layers by 0.04 eV (2.3%), where the percentages are of those energies' mean size.", "method": "Plane-wave PAW DFT in our DFT code. rev-vdW-DF2 made the structures and vibrations, from starts that learned potentials proposed, and r²SCAN+rVV10, optB88-vdW and RPBE are single points on those structures. optB88-vdW is close kin to rev-vdW-DF2, so their agreement shows little, and RPBE has no dispersion, so it binds large fragments too weakly. A star marks what is adsorbed. Each fragment is alone in its cell on a clean face, where a film that grows is crowded and rough. Energies are electronic, with no zero-point energy unless they say so. The slab is Al66Ta18, with its lowest 48 atoms held, in a cell of 1.40 nm² by 27.5 Å, with a dipole correction. Its k-mesh is 2×2 shifted for structures and 3×3 for energies, which are extrapolated from a Gaussian smearing of 0.2 eV. Each energy had a search for lower electronic states. rev-vdW-DF2's also tested for a magnet, and the other methods have spin only where it found one. Wavenumbers are with the slab held still, so by the reduced mass the stretch of a bond to one of its atoms is too low, by up to about half where that atom is much the lighter. Reactants and products are each at their lowest found, and apart, from runs that aren't among those timed here. Atoms count as bonded within 1.22 times the sum of their covalent radii plus 0.1 Å, and hollows of different stacking aren't told apart.", "search": "The learned potential PET-MAD began 18 scans and 40 guesses with the bonds half made, and refined the lowest, which it also tried at 24 other places. Another learned potential climbed from 32 copies of the lowest tops. DFT tried 2 of the lowest paths, and a lower one may exist. Moves between sites and conformers are taken to be faster than the step. One calculator jumped between all these structures, which is the likely cause of any warning on its trajectory's energy.", "known_errors": ["Against 15 barriers of small molecules on Ru, Rh, Ir and NiAl, derived from measurements (three are those of functionals that match molecular beams, one of them RPBE), the mean absolute error was 0.41 eV (46% of the mean size) in rev-vdW-DF2, 0.50 (55%) in r²SCAN+rVV10, 0.35 (39%) in optB88-vdW and 0.16 (18%) in RPBE. On average rev-vdW-DF2 put the 7 from the gas 0.56 eV (77%) too low, the 5 splittings on the surface 0.29 eV (31%) too low and the 3 recombinations 0.28 eV (22%) too high. In rev-vdW-DF2, 29 differences between them of over 0.2 eV (0.87 on average) were 58% off, and 86% had the right sign. So rev-vdW-DF2 missed our pass mark (0.2 eV and 25%, with differences under 50% off and 85% right in sign). RPBE met it. Trends between faces are barely tested. No measured case had a halogen, a precursor or a large ligand, or was on Mo or a silicide.", "In all 26 whole reactions that were checked against tabulated enthalpies (of metal halides, carbonyls and RuO₄), all four methods put the way from the gaseous precursor to the film too far uphill, by a mean 1.6 to 1.9 eV a molecule (47% to 57% of the mean size). Their spread doesn't show this error, and how it's shared among the steps is unknown.", "A random 162 steps were searched again on PET-MAD alone, about three times as hard and from another seed. In rev-vdW-DF2 its top was over 0.1 eV lower (about 14% of a typical barrier) in 24, and that much higher in 11. Only 10 of the lower ones were converged saddles that lead to the products, and those were at most 0.5 eV lower.", "As a test of the program alone, VASP made r²SCAN+rVV10 single points on the same structures for 1099 steps of smaller fragments without spin. Its barriers differed from our DFT code's by a mean 0.004 eV (0.6% of their mean size), and by at most 0.03."], "outcome": "The top is a saddle that was converged on DFT's forces, with a negative curvature along its mode. DFT relaxations from its two sides gave the structures before and after it. Those could stop at 0.05 eV/Å, so either may be a shelf and no true minimum.", "top_above_the_reactants_eV": {"rev-vdW-DF2": 0.56, "r²SCAN+rVV10": 0.61, "optB88-vdW": 0.58, "RPBE": 0.73, "range": "0.17 eV, 27% of their mean size (0.05 eV without RPBE)"}, "reaction_energy_eV": {"rev-vdW-DF2": -0.22, "r²SCAN+rVV10": -0.32, "optB88-vdW": -0.08, "RPBE": 0.0, "range": "0.32 eV, 206% of their mean size (0.24 eV without RPBE)", "signs": "too near zero to tell"}, "rates": {"about": "By transition-state theory, at kT/h over the highest in free energy of the top and the two sides, with no tunnelling, diffusion or count of equivalent paths. Where two fragments meet, a constant is per site, and is to be multiplied by both coverages. The adsorbate's atoms vibrate harmonically on a rigid slab, with imaginary modes and those under 50 cm⁻¹ raised to that, which understates the entropy of what is loosely bound.", "°C": [200, 300, 400], "forward": {"rev-vdW-DF2_zero_point_change_to_the_top_eV": -0.02, "rev-vdW-DF2_prefactor_over_the_top_at_300_°C_per_s": "4.1e+12", "log10_rate_constant_per_s": {"rev-vdW-DF2": [6.9, 7.9, 8.6], "r²SCAN+rVV10": [6.3, 7.5, 8.2], "optB88-vdW": [6.6, 7.7, 8.4], "RPBE": [5.1, 6.4, 7.4], "range": [1.8, 1.5, 1.2], "range_without_RPBE": [0.6, 0.4, 0.4]}}, "backward": {"rev-vdW-DF2_zero_point_change_to_the_top_eV": 0.0, "rev-vdW-DF2_prefactor_over_the_top_at_300_°C_per_s": "2.1e+13", "log10_rate_constant_per_s": {"rev-vdW-DF2": [5.1, 6.5, 7.5], "r²SCAN+rVV10": [3.4, 5.2, 6.4], "optB88-vdW": [6.3, 7.5, 8.4], "RPBE": [5.6, 6.9, 7.9], "range": [2.9, 2.3, 2.0], "range_without_RPBE": [2.9, 2.3, 2.0]}}}, "in_rev-vdW-DF2": {"apart": {"Al(CH3)2BrCl*": "Br to 1 Al; Cl to 1 Al", "Al(CH3)2Br*": "Al to 3 Al and 1 Ta; Br to 1 Al; C to 1 Al", "Cl*": "Cl to 2 Al"}, "along_the_path": {"before": {"eV_against_the_top_on_the_structures_mesh": -0.49, "parting_Al1–Cl11_Å": 2.8, "bonded": "Al to 4 Al and 1 Ta; Br to 2 Al; Cl to 2 Al"}, "top": {"eV_against_the_top_on_the_structures_mesh": 0.0, "parting_Al1–Cl11_Å": 3.96, "bonded": "Al to 2 Al; Cl to 2 Al"}, "after": {"eV_against_the_top_on_the_structures_mesh": -0.22, "parting_Al1–Cl11_Å": 5.47, "bonded": "Al to 2 Al; Br to 2 Al; Cl to 2 Al"}}, "at_the_top": {"bonds_to_the_slab_Å": {"Al1–Al(s)": [3.02, 3.04], "Cl11–Al(s)": [2.41, 2.42]}, "own_bonds_Å": {"Al1–Br2": 2.37, "Al1–C3": 1.97, "Al1–C7": 1.97}, "bader_charge_e": -1.06, "bader_charges_e": {"Al1": 2.06, "Br2": -0.79, "C3": -0.72, "C7": -0.72, "Cl11": -0.87}, "work_function_eV": {"clean": 4.01, "with_it": 4.55}, "largest_move_of_a_slab_atom_Å": 0.1, "wavenumbers_cm-1": "22i 18 46 63 69 81 90 97 104 106 152 163 171 221 293 541 574 627 657 668 707 1162 1166 1380 1385 1387 1394 2914 2915 2986 2988 3013 3015", "structure_Å": "Al1 0.00 0.00 2.60; Br2 -0.06 -2.35 2.94; C3 -1.74 0.80 3.08; H4 -1.99 1.70 2.50; H5 -2.56 0.08 2.99; H6 -1.68 1.10 4.14; C7 1.77 0.72 3.07; H8 1.75 0.96 4.15; H9 2.03 1.64 2.53; H10 2.58 -0.01 2.92; Cl11 0.03 3.92 2.05; Al(s) 1.38 -0.73 0.00; Al(s) -1.34 -0.74 0.00; Al(s) -1.35 3.57 0.09; Al(s) 1.39 3.57 0.09"}}, "run_times": ["a search for a fragment's poses with the learned potential PET-MAD (95 atoms): 739 s on 16 vCPUs (AMD EPYC).", "a search for a step's saddles with the learned potential PET-MAD (95 atoms): 2,029 s on 16 vCPUs (AMD EPYC).", "rev-vdW-DF2 search for a saddle and its ends in our DFT code, with the learned potential PET-MAD choosing the steps, 2 runs (95 atoms): 2,120 to 2,193 s each on 16 vCPUs (AMD EPYC, Intel Xeon).", "rev-vdW-DF2 relaxation of a slab in our DFT code (84 atoms): 35 s on 16 vCPUs (AMD EPYC).", "rev-vdW-DF2 single point on a slab in our DFT code, with a search for lower electronic states, 3 runs (84 to 95 atoms): 17 to 242 s each on 16 vCPUs (AMD EPYC).", "r²SCAN+rVV10 single point on a slab in our DFT code, with a search for lower electronic states, 2 runs (84 to 95 atoms): 101 to 381 s each on 16 vCPUs (AMD EPYC, Intel Xeon).", "optB88-vdW single point on a slab in our DFT code, with a search for lower electronic states, 2 runs (84 to 95 atoms): 38 to 63 s each on 16 vCPUs (AMD EPYC).", "RPBE single point on a slab in our DFT code, with a search for lower electronic states, 2 runs (84 to 95 atoms): 43 to 96 s each on 16 vCPUs (AMD EPYC, Intel Xeon).", "searches for saddles and their ends with a learned potential, and not DFT (95 atoms): 21 s on one shared H100.", "rev-vdW-DF2 force constants of an adsorbate by finite differences in our DFT code, 2 runs (95 atoms): 611 to 924 s each on 16 vCPUs (AMD EPYC)."]}